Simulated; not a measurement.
{"material": "amorphous MgO on 3C-SiC", "family": "amorphous insulators on silicon, germanium and other cubic channels", "design": {"channel": "3C-SiC", "host": "Mg", "guest": null, "share": 0.4, "nitrogen": 0}, "what": "one periodic stack of amorphous MgO and 3C-SiC(001), with two interfaces", "formula": "Mg52C60O72Si70", "method": "A stack is periodic, with two abrupt interfaces on 3C-SiC(001), and has no native oxide, interlayer, hydrogen or fixed charge. Both of the channel's faces end in Si. The insulator has just enough extra anions to take the electrons of the faces' cut bonds. The insulator was melted and quenched between the faces by the learned potential PET-MAD, with every mass set to 25 u, under restraints that keep the channel whole, its back bonds free of anions, the anions apart and the film unpolarised. Then r²SCAN relaxed it for up to about eight steps at one k-point, with the channel's inner planes held, and lined up the two sides by the potentials at their atoms. The insulator's edges are medians over 6 cells of the glass alone, which PET-MAD quenched and r²SCAN relaxed. They are from PBE0 with 1/ε∞ of exact exchange, in one snapshot of PET-MAD's zero-point and 300 K vibrations. The channel's edges are HSE06's at r²SCAN's lattice, with the valence edge raised as spin–orbit coupling raises r²SCAN's. The code is our DFT code, but for the channel's lattice and spin–orbit shift and the glass's ε∞, which are VASP's.", "check_against_measurements": {"summary": "This method failed its check, against internal photoemission from one group on 12 channels and photoemission from seven groups on silicon. Between channels, a change in the insulator's conduction edge over the channel's valence edge was 0.68 eV off (root mean square), where 0.5 was allowed and predicting no change gives 0.70. A change of insulator was 0.69 eV off for electrons, against 0.64, and 0.87 for holes, against 0.92. Without silica, both were about twice as far off as predicting no change. Against internal photoemission, the conduction edges of insulators other than silica lay 0.5 eV too low on silicon, on average, and 0.5 eV too high on germanium. Barriers for holes were 0.7 eV too high on average, and Al₂O₃'s and HfO₂'s on silicon 0.9 to 2.3 eV too high. Nine of the alloy channels weren't compared, SiGe among them. The channel's gap, which the barrier for electrons subtracts, is unchecked, as are the density, the permittivity and the bonds.", "properties": {}}, "caveats": ["The potential feels no long-range field, and it sets where the ions near the interface end up, and so the interface's dipole. Melting eight pairs again in r²SCAN moved their mean barriers by up to 0.7 eV, and the standard errors leave that out.", "A stack has a gap if r²SCAN gives it over 0.3 eV at its one k-point. The others are averaged in, and the mean is unsound if they are the majority.", "By our own rule, a cell is partly crystallised if its cations' strongest Bragg peak is over half a perfect crystal's. Glassy ones have 0.15 to 0.4 of it, and some lie between.", "The hybrid's gaps of these glasses can miss those of real films by about 2 eV either way. Silica's is 9.9 eV against a measured 8.9 (Afanas'ev and Stesmans, 2000)."], "this_stack": {"electron_barrier_ev": 2.751, "hole_barrier_ev": 0.688, "r2scan_gap_at_one_k_point_ev": 1.526}, "mean_of_all_stacks": {"electron_barrier_ev": 2.566, "hole_barrier_ev": 0.873, "percent_with_a_gap": 100.0}, "partly_crystallised": false, "strongest_bragg_peak_of_the_cations": 0.28, "mean_atom_of_the_channel_faces": {"bonds_to_insulator_anions": 2.05, "bonds_to_insulator_cations": 0.0, "bonds_along_the_face": 0.0, "share_with_under_four_bonds": 0.0}, "largest_force_left_ev_angstrom": 0.034, "quench_ps": 13.8, "structure_from_learned_potential": {"lattice_angstrom": [[8.708, 4.354, 0.0], [-4.354, 8.708, 0.0], [0.0, 0.0, 30.192]], "sites_fractional": [["Si", 0.9975, 0.9986, 0.4254], ["Si", 0.2758, 0.0898, 0.4313], ["Si", 0.1862, 0.3929, 0.4272], ["Si", 0.4685, 0.5003, 0.4365], ["Si", 0.3941, 0.7962, 0.4267], ["Si", 0.6977, 0.92, 0.4461], ["Si", 0.626, 0.2252, 0.4438], ["Si", 0.9089, 0.305, 0.4251], ["Si", 0.8254, 0.6145, 0.436], ["Si", 0.1117, 0.7036, 0.4259], ["C", 0.2447, 0.2436, 0.3951], ["C", 0.344, 0.9497, 0.3952], ["C", 0.4434, 0.6445, 0.3954], ["C", 0.5503, 0.3556, 0.4028], ["C", 0.6487, 0.0611, 0.4046], ["C", 0.75, 0.7576, 0.4022], ["C", 0.8515, 0.46, 0.3966], ["C", 0.95, 0.1511, 0.3927], ["C", 0.0518, 0.8494, 0.3926], ["C", 0.1509, 0.5483, 0.3937], ["Si", 0.0995, 0.1987, 0.3577], ["Si", 0.2002, 0.9003, 0.3577], ["Si", 0.3001, 0.5981, 0.3581], ["Si", 0.4023, 0.2982, 0.362], ["Si", 0.5017, 0.0042, 0.3629], ["Si", 0.6021, 0.7, 0.3626], ["Si", 0.6973, 0.4043, 0.362], ["Si", 0.7939, 0.1003, 0.3611], ["Si", 0.8948, 0.8, 0.3605], ["Si", 0.9988, 0.5021, 0.3585], ["C", 0.15, 0.05, 0.3245], ["C", 0.45, 0.15, 0.3245], ["C", 0.35, 0.45, 0.3245], ["C", 0.65, 0.55, 0.3245], ["C", 0.55, 0.85, 0.3245], ["C", 0.85, 0.95, 0.3245], ["C", 0.75, 0.25, 0.3245], ["C", 0.05, 0.35, 0.3245], ["C", 0.95, 0.65, 0.3245], ["C", 0.25, 0.75, 0.3245], ["Si", 0.0, 0.0, 0.2884], ["Si", 0.3, 0.1, 0.2884], ["Si", 0.2, 0.4, 0.2884], ["Si", 0.5, 0.5, 0.2884], ["Si", 0.4, 0.8, 0.2884], ["Si", 0.7, 0.9, 0.2884], ["Si", 0.6, 0.2, 0.2884], ["Si", 0.9, 0.3, 0.2884], ["Si", 0.8, 0.6, 0.2884], ["Si", 0.1, 0.7, 0.2884], ["C", 0.25, 0.25, 0.2524], ["C", 0.35, 0.95, 0.2524], ["C", 0.45, 0.65, 0.2524], ["C", 0.55, 0.35, 0.2524], ["C", 0.65, 0.05, 0.2524], ["C", 0.75, 0.75, 0.2524], ["C", 0.85, 0.45, 0.2524], ["C", 0.95, 0.15, 0.2524], ["C", 0.05, 0.85, 0.2524], ["C", 0.15, 0.55, 0.2524], ["Si", 0.1, 0.2, 0.2163], ["Si", 0.2, 0.9, 0.2163], ["Si", 0.3, 0.6, 0.2163], ["Si", 0.4, 0.3, 0.2163], ["Si", 0.5, 1.0, 0.2163], ["Si", 0.6, 0.7, 0.2163], ["Si", 0.7, 0.4, 0.2163], ["Si", 0.8, 0.1, 0.2163], ["Si", 0.9, 0.8, 0.2163], ["Si", 1.0, 0.5, 0.2163], ["C", 0.15, 0.05, 0.1803], ["C", 0.45, 0.15, 0.1803], ["C", 0.35, 0.45, 0.1803], ["C", 0.65, 0.55, 0.1803], ["C", 0.55, 0.85, 0.1803], ["C", 0.85, 0.95, 0.1803], ["C", 0.75, 0.25, 0.1803], ["C", 0.05, 0.35, 0.1803], ["C", 0.95, 0.65, 0.1803], ["C", 0.25, 0.75, 0.1803], ["Si", 0.0, 0.0, 0.1442], ["Si", 0.3, 0.1, 0.1442], ["Si", 0.2, 0.4, 0.1442], ["Si", 0.5, 0.5, 0.1442], ["Si", 0.4, 0.8, 0.1442], ["Si", 0.7, 0.9, 0.1442], ["Si", 0.6, 0.2, 0.1442], ["Si", 0.9, 0.3, 0.1442], ["Si", 0.8, 0.6, 0.1442], ["Si", 0.1, 0.7, 0.1442], ["C", 0.25, 0.25, 0.1082], ["C", 0.35, 0.95, 0.1082], ["C", 0.45, 0.65, 0.1082], ["C", 0.55, 0.35, 0.1082], ["C", 0.65, 0.05, 0.1082], ["C", 0.75, 0.75, 0.1082], ["C", 0.85, 0.45, 0.1082], ["C", 0.95, 0.15, 0.1082], ["C", 0.05, 0.85, 0.1082], ["C", 0.15, 0.55, 0.1082], ["Si", 0.0994, 0.2017, 0.0692], ["Si", 0.1998, 0.903, 0.074], ["Si", 0.3019, 0.5967, 0.0729], ["Si", 0.3996, 0.2994, 0.0688], ["Si", 0.4997, 0.0015, 0.0727], ["Si", 0.5995, 0.6983, 0.0742], ["Si", 0.6952, 0.4, 0.0712], ["Si", 0.8008, 0.104, 0.0712], ["Si", 0.9004, 0.8028, 0.0751], ["Si", 0.9992, 0.4983, 0.0725], ["C", 0.152, 0.0468, 0.0339], ["C", 0.4478, 0.1436, 0.0316], ["C", 0.3514, 0.4524, 0.0314], ["C", 0.6455, 0.5533, 0.0359], ["C", 0.5534, 0.8484, 0.0395], ["C", 0.8568, 0.9497, 0.0374], ["C", 0.7421, 0.2532, 0.0317], ["C", 0.046, 0.3528, 0.0297], ["C", 0.9476, 0.6541, 0.0407], ["C", 0.2507, 0.7523, 0.0408], ["Si", 0.0078, 0.9814, 0.9998], ["Si", 0.3022, 0.0727, 0.9949], ["Si", 0.1935, 0.4315, 0.9944], ["Si", 0.5008, 0.5226, 0.9945], ["Si", 0.4014, 0.7982, 0.007], ["Si", 0.7067, 0.8876, 0.006], ["Si", 0.6011, 0.1701, 0.9944], ["Si", 0.8772, 0.3335, 0.995], ["Si", 0.7975, 0.6155, 0.0056], ["Si", 0.0987, 0.7048, 0.0089], ["Mg", 0.4395, 0.8887, 0.5984], ["Mg", 0.4408, 0.6048, 0.5775], ["O", 0.6295, 0.1461, 0.6988], ["O", 0.1731, 0.2753, 0.5323], ["Mg", 0.1768, 0.2887, 0.8392], ["Mg", 0.3417, 0.8288, 0.8735], ["O", 0.1202, 0.8164, 0.6534], ["O", 0.3627, 0.9253, 0.9756], ["O", 0.5271, 0.8401, 0.4558], ["O", 0.8751, 0.7878, 0.5548], ["Mg", 0.6858, 0.3378, 0.9059], ["O", 0.4714, 0.7732, 0.7282], ["O", 0.1417, 0.4788, 0.6301], ["O", 0.4086, 0.0761, 0.568], ["Mg", 0.4174, 0.1394, 0.9038], ["Mg", 0.1238, 0.0141, 0.6638], ["Mg", 0.4651, 0.9797, 0.511], ["O", 0.0933, 0.1252, 0.8085], ["O", 0.2494, 0.7527, 0.456], ["Mg", 0.9331, 0.6169, 0.5258], ["O", 0.516, 0.5543, 0.4826], ["O", 0.232, 0.4341, 0.7984], ["O", 0.5737, 0.2436, 0.4954], ["O", 0.8987, 0.4391, 0.5566], ["Mg", 0.8993, 0.2042, 0.8304], ["Mg", 0.9271, 0.9554, 0.5276], ["O", 0.371, 0.1132, 0.4729], ["Mg", 0.5845, 0.6004, 0.8398], ["Mg", 0.4303, 0.9925, 0.8031], ["Mg", 0.684, 0.1402, 0.5452], ["Mg", 0.9423, 0.4794, 0.6217], ["O", 0.4127, 0.1746, 0.7706], ["O", 0.4702, 0.9809, 0.8682], ["Mg", 0.9208, 0.6952, 0.7854], ["Mg", 0.2302, 0.7781, 0.5243], ["Mg", 0.1204, 0.4825, 0.7469], ["O", 0.7529, 0.7524, 0.9772], ["Mg", 0.0397, 0.7779, 0.5948], ["O", 0.4254, 0.7959, 0.5383], ["O", 0.6007, 0.5318, 0.6847], ["O", 0.4045, 0.2807, 0.6609], ["O", 0.2615, 0.1337, 0.9478], ["O", 0.033, 0.6245, 0.8335], ["Mg", 0.6722, 0.9814, 0.8535], ["Mg", 0.196, 0.1029, 0.5656], ["O", 0.1403, 0.5831, 0.9767], ["O", 0.7243, 0.6821, 0.7994], ["O", 0.6351, 0.6177, 0.5694], ["O", 0.1214, 0.925, 0.5493], ["Mg", 0.6322, 0.3302, 0.6621], ["O", 0.8193, 0.9106, 0.8897], ["O", 0.016, 0.315, 0.8733], ["O", 0.3196, 0.4277, 0.4572], ["O", 0.1287, 0.0447, 0.4548], ["O", 0.0504, 0.8301, 0.9769], ["Mg", 0.3704, 0.461, 0.9068], ["Mg", 0.1126, 0.9194, 0.8147], ["O", 0.2187, 0.3779, 0.9451], ["Mg", 0.2243, 0.6444, 0.6575], ["O", 0.7358, 0.171, 0.8686], ["O", 0.0412, 0.8311, 0.7559], ["O", 0.5644, 0.2124, 0.9445], ["Mg", 0.2039, 0.3147, 0.6609], ["Mg", 0.1888, 0.4486, 0.5679], ["Mg", 0.7885, 0.5977, 0.6941], ["O", 0.6419, 0.274, 0.593], ["Mg", 0.4134, 0.3462, 0.8055], ["Mg", 0.6463, 0.1609, 0.7634], ["O", 0.3932, 0.6265, 0.8672], ["Mg", 0.9335, 0.4981, 0.8694], ["O", 0.127, 0.1673, 0.6226], ["Mg", 0.6046, 0.7062, 0.5114], ["Mg", 0.4283, 0.134, 0.704], ["O", 0.8058, 0.2743, 0.7756], ["Mg", 0.9163, 0.1726, 0.6222], ["Mg", 0.6425, 0.8115, 0.7593], ["O", 0.6711, 0.9667, 0.5009], ["O", 0.1539, 0.8807, 0.877], ["Mg", 0.9074, 0.3163, 0.7203], ["O", 0.7361, 0.4738, 0.8607], ["O", 0.6183, 0.8833, 0.628], ["O", 0.9151, 0.0166, 0.6645], ["O", 0.2614, 0.0192, 0.711], ["O", 0.1261, 0.6322, 0.5494], ["O", 0.8829, 0.1325, 0.5544], ["O", 0.7907, 0.2597, 0.4595], ["Mg", 0.977, 0.284, 0.5246], ["O", 0.4386, 0.67, 0.976], ["O", 0.864, 0.2653, 0.9468], ["Mg", 0.2323, 0.6268, 0.8237], ["O", 0.9848, 0.6588, 0.4573], ["Mg", 0.7451, 0.4675, 0.7892], ["O", 0.6292, 0.9832, 0.7902], ["O", 0.7555, 0.8, 0.7064], ["O", 0.673, 0.0208, 0.9759], ["O", 0.909, 0.5241, 0.7425], ["Mg", 0.1935, 0.1568, 0.7538], ["Mg", 0.5441, 0.7335, 0.6696], ["O", 0.2534, 0.6056, 0.7202], ["O", 0.8466, 0.4907, 0.9745], ["Mg", 0.265, 0.8149, 0.7368], ["O", 0.987, 0.0523, 0.9523], ["O", 0.3892, 0.4168, 0.5637], ["O", 0.3653, 0.2967, 0.8669], ["O", 0.7662, 0.5961, 0.4847], ["O", 0.8847, 0.6616, 0.6396], ["O", 0.539, 0.4604, 0.9471], ["Mg", 0.455, 0.5658, 0.733], ["Mg", 0.9971, 0.8711, 0.9106], ["Mg", 0.0821, 0.2269, 0.9287], ["Mg", 0.6923, 0.4349, 0.5569], ["Mg", 0.9544, 0.8284, 0.6939], ["Mg", 0.3691, 0.2966, 0.5102], ["O", 0.3877, 0.7134, 0.6278], ["O", 0.8472, 0.3405, 0.6582], ["Mg", 0.8004, 0.0807, 0.9233], ["Mg", 0.7206, 0.9819, 0.6748], ["Mg", 0.7469, 0.7496, 0.6012], ["O", 0.108, 0.2992, 0.7182], ["Mg", 0.4443, 0.2549, 0.5993], ["O", 0.2987, 0.8346, 0.8029], ["O", 0.8758, 0.9517, 0.4588], ["O", 0.5409, 0.4774, 0.7853], ["O", 0.0441, 0.3511, 0.4555]]}, "structure_after_r2scan": {"lattice_angstrom": [[8.708, 4.354, 0.0], [-4.354, 8.708, 0.0], [0.0, 0.0, 30.192]], "sites_fractional": [["Si", 0.0001, 0.9978, 0.4256], ["Si", 0.2796, 0.0868, 0.4319], ["Si", 0.1901, 0.3919, 0.4277], ["Si", 0.4726, 0.4983, 0.4364], ["Si", 0.3961, 0.7947, 0.4264], ["Si", 0.7009, 0.9152, 0.446], ["Si", 0.6292, 0.2204, 0.4436], ["Si", 0.912, 0.3038, 0.4257], ["Si", 0.8291, 0.6098, 0.4363], ["Si", 0.1141, 0.7029, 0.4261], ["C", 0.2472, 0.2423, 0.3956], ["C", 0.3452, 0.9481, 0.3948], ["C", 0.4449, 0.6428, 0.3952], ["C", 0.5522, 0.3532, 0.4026], ["C", 0.6511, 0.0583, 0.4045], ["C", 0.7519, 0.7538, 0.4027], ["C", 0.8544, 0.4578, 0.3964], ["C", 0.9521, 0.1502, 0.3927], ["C", 0.0539, 0.8486, 0.3926], ["C", 0.1529, 0.5472, 0.3939], ["Si", 0.1012, 0.1983, 0.3581], ["Si", 0.2011, 0.9004, 0.3578], ["Si", 0.3012, 0.5978, 0.3583], ["Si", 0.4034, 0.2978, 0.3623], ["Si", 0.503, 0.0034, 0.3632], ["Si", 0.6031, 0.6991, 0.3629], ["Si", 0.6988, 0.4034, 0.3623], ["Si", 0.7952, 0.1002, 0.3615], ["Si", 0.8962, 0.7993, 0.3611], ["Si", 0.0003, 0.5019, 0.3588], ["C", 0.15, 0.05, 0.3245], ["C", 0.45, 0.15, 0.3245], ["C", 0.35, 0.45, 0.3245], ["C", 0.65, 0.55, 0.3245], ["C", 0.55, 0.85, 0.3245], ["C", 0.85, 0.95, 0.3245], ["C", 0.75, 0.25, 0.3245], ["C", 0.05, 0.35, 0.3245], ["C", 0.95, 0.65, 0.3245], ["C", 0.25, 0.75, 0.3245], ["Si", 0.0, 0.0, 0.2884], ["Si", 0.3, 0.1, 0.2884], ["Si", 0.2, 0.4, 0.2884], ["Si", 0.5, 0.5, 0.2884], ["Si", 0.4, 0.8, 0.2884], ["Si", 0.7, 0.9, 0.2884], ["Si", 0.6, 0.2, 0.2884], ["Si", 0.9, 0.3, 0.2884], ["Si", 0.8, 0.6, 0.2884], ["Si", 0.1, 0.7, 0.2884], ["C", 0.25, 0.25, 0.2524], ["C", 0.35, 0.95, 0.2524], ["C", 0.45, 0.65, 0.2524], ["C", 0.55, 0.35, 0.2524], ["C", 0.65, 0.05, 0.2524], ["C", 0.75, 0.75, 0.2524], ["C", 0.85, 0.45, 0.2524], ["C", 0.95, 0.15, 0.2524], ["C", 0.05, 0.85, 0.2524], ["C", 0.15, 0.55, 0.2524], ["Si", 0.1, 0.2, 0.2163], ["Si", 0.2, 0.9, 0.2163], ["Si", 0.3, 0.6, 0.2163], ["Si", 0.4, 0.3, 0.2163], ["Si", 0.5, 1.0, 0.2163], ["Si", 0.6, 0.7, 0.2163], ["Si", 0.7, 0.4, 0.2163], ["Si", 0.8, 0.1, 0.2163], ["Si", 0.9, 0.8, 0.2163], ["Si", 1.0, 0.5, 0.2163], ["C", 0.15, 0.05, 0.1803], ["C", 0.45, 0.15, 0.1803], ["C", 0.35, 0.45, 0.1803], ["C", 0.65, 0.55, 0.1803], ["C", 0.55, 0.85, 0.1803], ["C", 0.85, 0.95, 0.1803], ["C", 0.75, 0.25, 0.1803], ["C", 0.05, 0.35, 0.1803], ["C", 0.95, 0.65, 0.1803], ["C", 0.25, 0.75, 0.1803], ["Si", 0.0, 0.0, 0.1442], ["Si", 0.3, 0.1, 0.1442], ["Si", 0.2, 0.4, 0.1442], ["Si", 0.5, 0.5, 0.1442], ["Si", 0.4, 0.8, 0.1442], ["Si", 0.7, 0.9, 0.1442], ["Si", 0.6, 0.2, 0.1442], ["Si", 0.9, 0.3, 0.1442], ["Si", 0.8, 0.6, 0.1442], ["Si", 0.1, 0.7, 0.1442], ["C", 0.25, 0.25, 0.1082], ["C", 0.35, 0.95, 0.1082], ["C", 0.45, 0.65, 0.1082], ["C", 0.55, 0.35, 0.1082], ["C", 0.65, 0.05, 0.1082], ["C", 0.75, 0.75, 0.1082], ["C", 0.85, 0.45, 0.1082], ["C", 0.95, 0.15, 0.1082], ["C", 0.05, 0.85, 0.1082], ["C", 0.15, 0.55, 0.1082], ["Si", 0.1, 0.2007, 0.0691], ["Si", 0.2005, 0.9018, 0.0737], ["Si", 0.3018, 0.5959, 0.0727], ["Si", 0.4002, 0.2986, 0.0686], ["Si", 0.5003, 0.0012, 0.0721], ["Si", 0.5999, 0.6974, 0.074], ["Si", 0.696, 0.3986, 0.0708], ["Si", 0.801, 0.103, 0.0706], ["Si", 0.9011, 0.8015, 0.0748], ["Si", 0.9995, 0.4967, 0.0721], ["C", 0.1533, 0.0458, 0.0343], ["C", 0.4498, 0.1438, 0.0313], ["C", 0.3505, 0.4514, 0.0324], ["C", 0.6459, 0.552, 0.0368], ["C", 0.5536, 0.8473, 0.0399], ["C", 0.8577, 0.9482, 0.0375], ["C", 0.7429, 0.2512, 0.0315], ["C", 0.047, 0.3503, 0.03], ["C", 0.9478, 0.6522, 0.041], ["C", 0.2514, 0.7506, 0.041], ["Si", 0.0102, 0.9791, 0.0], ["Si", 0.3044, 0.0719, 0.9952], ["Si", 0.195, 0.4279, 0.9945], ["Si", 0.5002, 0.5193, 0.996], ["Si", 0.4026, 0.7955, 0.0071], ["Si", 0.7071, 0.885, 0.0063], ["Si", 0.6024, 0.1697, 0.9928], ["Si", 0.8792, 0.329, 0.9946], ["Si", 0.7975, 0.6117, 0.0056], ["Si", 0.0997, 0.701, 0.0092], ["Mg", 0.4601, 0.8638, 0.5993], ["Mg", 0.4597, 0.5802, 0.5777], ["O", 0.6516, 0.1127, 0.699], ["O", 0.1881, 0.2542, 0.532], ["Mg", 0.1924, 0.2535, 0.8376], ["Mg", 0.3586, 0.7951, 0.8727], ["O", 0.1424, 0.7848, 0.652], ["O", 0.3641, 0.9237, 0.9766], ["O", 0.5289, 0.8381, 0.455], ["O", 0.8901, 0.7662, 0.5545], ["Mg", 0.7027, 0.3113, 0.9025], ["O", 0.4951, 0.7406, 0.7288], ["O", 0.1612, 0.4476, 0.6297], ["O", 0.4246, 0.0516, 0.5687], ["Mg", 0.426, 0.1079, 0.9033], ["Mg", 0.1475, 0.9818, 0.6627], ["Mg", 0.472, 0.9629, 0.5111], ["O", 0.1103, 0.0898, 0.8074], ["O", 0.253, 0.75, 0.4559], ["Mg", 0.9463, 0.5955, 0.5252], ["O", 0.5241, 0.5495, 0.4821], ["O", 0.25, 0.3973, 0.7968], ["O", 0.5807, 0.2318, 0.4954], ["O", 0.9141, 0.4169, 0.5558], ["Mg", 0.9165, 0.172, 0.8289], ["Mg", 0.9452, 0.933, 0.5275], ["O", 0.3778, 0.1019, 0.4733], ["Mg", 0.604, 0.57, 0.838], ["Mg", 0.4524, 0.9566, 0.803], ["Mg", 0.6987, 0.1187, 0.5442], ["Mg", 0.9616, 0.4478, 0.6212], ["O", 0.4351, 0.1386, 0.7705], ["O", 0.488, 0.9484, 0.8691], ["Mg", 0.9457, 0.6611, 0.7827], ["Mg", 0.2478, 0.7537, 0.5248], ["Mg", 0.1437, 0.4455, 0.7444], ["O", 0.7522, 0.7491, 0.9782], ["Mg", 0.0566, 0.7505, 0.5944], ["O", 0.4417, 0.7756, 0.5391], ["O", 0.6243, 0.4994, 0.6845], ["O", 0.4251, 0.2494, 0.6607], ["O", 0.2683, 0.1302, 0.9476], ["O", 0.0584, 0.6029, 0.8327], ["Mg", 0.6901, 0.9507, 0.8547], ["Mg", 0.2146, 0.0791, 0.5645], ["O", 0.1403, 0.5785, 0.9774], ["O", 0.7492, 0.6471, 0.7977], ["O", 0.6529, 0.5934, 0.5694], ["O", 0.1386, 0.9022, 0.5479], ["Mg", 0.6535, 0.2979, 0.6616], ["O", 0.8356, 0.8886, 0.893], ["O", 0.0304, 0.2899, 0.8707], ["O", 0.3239, 0.4257, 0.4577], ["O", 0.1313, 0.044, 0.4549], ["O", 0.0526, 0.8271, 0.978], ["Mg", 0.3835, 0.4295, 0.9067], ["Mg", 0.1325, 0.8826, 0.8144], ["O", 0.2203, 0.3731, 0.9454], ["Mg", 0.2456, 0.6131, 0.6569], ["O", 0.7517, 0.1436, 0.8676], ["O", 0.0657, 0.798, 0.7542], ["O", 0.5688, 0.2025, 0.9417], ["Mg", 0.2243, 0.2825, 0.6599], ["Mg", 0.2056, 0.4264, 0.5674], ["Mg", 0.8115, 0.5655, 0.6933], ["O", 0.6584, 0.2504, 0.592], ["Mg", 0.4316, 0.3117, 0.8048], ["Mg", 0.6651, 0.1265, 0.7635], ["O", 0.4121, 0.5925, 0.8662], ["Mg", 0.9531, 0.4756, 0.8665], ["O", 0.147, 0.1364, 0.6218], ["Mg", 0.6202, 0.6919, 0.513], ["Mg", 0.4503, 0.1013, 0.7031], ["O", 0.8247, 0.2413, 0.7745], ["Mg", 0.9383, 0.1403, 0.6219], ["Mg", 0.6677, 0.7796, 0.7588], ["O", 0.6778, 0.951, 0.5014], ["O", 0.1761, 0.8644, 0.8781], ["Mg", 0.9282, 0.2807, 0.7193], ["O", 0.7558, 0.4482, 0.8598], ["O", 0.6392, 0.8548, 0.6283], ["O", 0.9378, 0.9834, 0.6634], ["O", 0.2849, 0.9849, 0.7099], ["O", 0.1407, 0.6078, 0.5483], ["O", 0.8985, 0.1098, 0.5535], ["O", 0.7931, 0.2565, 0.4591], ["Mg", 0.9936, 0.2622, 0.5248], ["O", 0.4423, 0.6672, 0.9768], ["O", 0.8689, 0.2586, 0.9466], ["Mg", 0.2566, 0.5902, 0.8208], ["O", 0.9875, 0.6584, 0.4574], ["Mg", 0.7642, 0.435, 0.7871], ["O", 0.6522, 0.9488, 0.7913], ["O", 0.7793, 0.7672, 0.7058], ["O", 0.6755, 0.018, 0.9762], ["O", 0.9331, 0.4885, 0.7412], ["Mg", 0.2131, 0.1198, 0.7528], ["Mg", 0.566, 0.7035, 0.67], ["O", 0.2765, 0.5719, 0.7194], ["O", 0.847, 0.4858, 0.9754], ["Mg", 0.2876, 0.782, 0.7361], ["O", 0.9962, 0.049, 0.9524], ["O", 0.4052, 0.3947, 0.5636], ["O", 0.3781, 0.2658, 0.8666], ["O", 0.7751, 0.5809, 0.485], ["O", 0.9067, 0.6304, 0.6385], ["O", 0.5383, 0.4466, 0.9509], ["Mg", 0.4779, 0.5328, 0.7322], ["Mg", 0.0174, 0.8592, 0.911], ["Mg", 0.0904, 0.22, 0.9282], ["Mg", 0.7093, 0.4111, 0.5565], ["Mg", 0.978, 0.7962, 0.6928], ["Mg", 0.3807, 0.2844, 0.5091], ["O", 0.4095, 0.6853, 0.6284], ["O", 0.8686, 0.3068, 0.6573], ["Mg", 0.8126, 0.0635, 0.9236], ["Mg", 0.7439, 0.95, 0.675], ["Mg", 0.767, 0.7213, 0.6017], ["O", 0.1287, 0.2619, 0.7168], ["Mg", 0.4617, 0.2315, 0.5986], ["O", 0.3195, 0.7991, 0.8031], ["O", 0.8789, 0.9484, 0.4586], ["O", 0.5596, 0.4435, 0.785], ["O", 0.0481, 0.3493, 0.456]]}, "definitions": "The barrier for holes is the channel's valence edge less the insulator's, and that for electrons is the insulator's conduction edge less the channel's. By our own rule, the glass's valence edge passes over one filled level for every 20 anions, which in oxides usually puts it 0.2 to 0.7 eV under the highest, and with nitrogen can put it further. Its conduction edge passes over up to as many empty levels that are spread over fewer than ten atoms.", "run_times": ["r²SCAN and HSE06 on the channel's crystal in our DFT code (8 atoms): 9 s on 16 vCPUs (AMD EPYC).", "melt, quench and vibrations of the glass with PET-MAD, 6 runs (132 atoms): 2,167 to 2,276 s each on 4 vCPUs (AMD EPYC).", "r²SCAN relaxation of the glass in our DFT code, 6 runs (132 atoms): 111 to 925 s each on 16 vCPUs (AMD EPYC, Intel Xeon).", "levels of the glass in our DFT code, once with HSE06 and twice with dielectric-dependent PBE0, 6 runs (132 atoms): 323 to 548 s each on 16 vCPUs (AMD EPYC).", "melt and quench of the insulator on the channel with PET-MAD, 10 runs (254 atoms): 900 to 1,434 s each on 16 vCPUs (AMD EPYC, Intel Xeon).", "r²SCAN relaxation of the stack in our DFT code, 10 runs (254 atoms): 75 to 150 s each on 16 vCPUs (AMD EPYC, Intel Xeon)."]}